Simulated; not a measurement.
{"formula": "AgGe2TeSe2", "space_group": "Cmc2_1", "property": "plasma frequency and Fermi velocity", "method": {"name": "r²SCAN+rVV10", "program": "The DFT code and BoltzTraP2 26.3.1", "known_error": "In our tests on 28 metals, its plasma frequencies missed the measured ones by 13% in the median and were mostly too high, most of all in the magnets Fe and FeSn, at 1.7 and 2.6 times the measured."}, "notes": ["BoltzTraP2 interpolated the bands from 2088 irreducible k-points. The sums over the Fermi surface are at 300 K, without spin–orbit coupling. The plasma frequency is Drude's, unscreened. All electrons are taken to have one mean free path λ, which isn't calculated. Correlations that make electrons heavier are left out."], "caution": "The crystal's structure or ground state is in some doubt; see the notes after the results.", "structure": {"cell": {"a": 11.894, "b": 6.696, "c": 7.923}, "sites": [["Ag", "4a", 0, 0.2738, 0], ["Ge", "8b", 0.1672, 0.2388, 0.4829], ["Te", "4a", 0, 0.098, 0.6855], ["Se", "8b", 0.1811, 0.4394, 0.1336]], "relaxed_in": "r²SCAN+rVV10", "starting_structure": "a calculated one from the Alexandria database"}, "values": {"plasma_frequency_eV": 1.9, "rms_fermi_velocity_1e5_m_per_s": 3.04, "resistivity_times_mean_free_path_1e-16_ohm_m2": 47.3, "lowest_plasma_frequency_eV": 0.84, "highest_plasma_frequency_eV": 2.87, "resistivity_times_mean_free_path_along_best_axis_1e-16_ohm_m2": 23.3, "resistivity_times_mean_free_path_along_worst_axis_1e-16_ohm_m2": 177}, "ground_state": {"method": "r²SCAN+rVV10", "program": "dft", "energy_above_hull_meV_per_atom": 113, "magnetic_order": "none"}, "notes_on_the_results": {"notes": ["The plasma frequency is 2.87 eV along c, 1.39 along b and 0.84 along a, with a root mean square of 1.90. On their own k-mesh, these sums have 0.39 states per eV and atom at the Fermi level.", "The resistivity times λ is 23.3 × 10⁻¹⁶ Ω m² along c, 67.8 along b and 177 along a, with a harmonic mean of 47.3.", "The remaining notes are on the crystal's structure and ground state.", "The crystal's relaxation moved far from the starting structure."]}, "run_times": {"this_property": ["r²SCAN+rVV10 single point with band energies, 10 runs (12 atoms, 144 k-points): from 19 s (bands at 51 k-points) to 2.4 min (bands at 1,044 k-points) on 16 vCPUs, summing to 10 min.", "BoltzTraP2, band interpolation and Boltzmann transport, 5 runs (12 atoms): from 3 s (4 bands, 124 irreducible k-points) to 21 s (4 bands, 2,088 irreducible k-points) on 4 vCPUs, summing to 36 s.", "Together these used 2.8 vCPU-hours."]}}